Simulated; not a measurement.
{"formula": "Hf8C3N4", "space_group": "C2/m", "property": "orbital make-up of the electronic states", "method": {"name": "r²SCAN, with Löwdin's projections of the states", "program": "our DFT code", "known_error": "In our tests on 61 crystals, our DFT code and VASP agreed within 0.05 eV on a centre and 1 point on a share nine times in ten, but another choice of orbitals often changes a share by 10 to 60% of itself, and typically moves a centre by 0.1 eV, or by 0.3 for an early metal's d and 0.7 for a metal's p."}, "notes": ["Our DFT code projects the states on free atoms' orbitals, made orthogonal by Löwdin's method, and our own script averages over energy, so counts and shares are approximate.", "A shell's centre is the mean energy of the middle 80% of its filled states, over all its element's atoms, and its marks are the means around their 10% and 90% points. Its count includes its share of the bonds, so a formally empty shell has one too.", "What a shell has below the lowest energy that is counted, as in the 2s bands of N, O and F, is left out, so its count can be short.", "Energies are from the Fermi level, and states are counted down to −12 eV. A shell may have gaps between its marks, so its centre is a mean and needn't be a level. Weight in a distant band can pull a mark far out, and the centre too.", "Densities of states are of both spins, and are converged to about 5%, except beside narrow peaks and in dips. Those at the Fermi level are averaged over about 0.1 eV, so beside a steep edge they take in its tail.", "The rest of the states lies in shells that aren't named, such as most elements' outer s, or in no orbital, as between the atoms. Most metals' empty p shells aren't projected on, so their neighbours' counts and shares take in part of that weight.", "These states are calculated without spin–orbit coupling, which would split Hf 5d."], "values": {"filled_shells": {"Hf 5d": {"electrons_per_atom": 2.6, "centre_eV": -4.01, "lower_mark_eV": -7.7, "upper_mark_eV": -0.9}, "C 2p": {"electrons_per_atom": 3.4, "centre_eV": -3.89, "lower_mark_eV": -5.8, "upper_mark_eV": -2.1}, "N 2p": {"electrons_per_atom": 4.1, "centre_eV": -5.58, "lower_mark_eV": -7.1, "upper_mark_eV": -3.7}}, "states_at_the_fermi_level_per_eV_per_atom": 0.18, "mean_states_per_eV_per_atom_in_ranges_from_the_fermi_level": {"−1.5 to 0 eV": 0.21, "−0.3 to 0 eV": 0.15, "0 to 0.3 eV": 0.27, "0 to 1.5 eV": 0.34}, "shares_at_the_fermi_level_percent": {"Hf 5d": 78, "C 2p": 10, "N 2p": 9, "the rest": 4}, "states_at_the_fermi_level_per_eV_per_atom_of_its_element": {"Hf 5d": 0.26, "C 2p": 0.086, "N 2p": 0.06}}, "structure": {"cell": {"a": 9.125, "b": 9.148, "c": 6.46, "beta": 134.85}, "sites": [["Hf", "4g", 0, 0.2481, 0], ["Hf", "4h", 0, 0.2552, 0.5], ["Hf", "4i", 0.2541, 0, 0.4995], ["Hf", "4i", 0.2549, 0, 0.0116], ["C", "2a", 0, 0, 0], ["C", "4f", 0.25, 0.25, 0.5], ["N", "2b", 0, 0.5, 0], ["N", "2d", 0, 0.5, 0.5], ["N", "4e", 0.25, 0.25, 0]], "relaxed_in": "r²SCAN", "starting_structure": "a calculated one from the Alexandria database"}, "ground_state": {"method": "r²SCAN", "program": "our DFT code", "energy_above_hull_meV_per_atom": 25, "magnetic_order": "none"}, "notes_on_the_results": {"notes": ["Within 1.5 eV of the Fermi level the density of states, per eV and atom and averaged over about 0.1 eV, is highest (0.41) at +0.45 eV. Within 1.5 eV of the Fermi level it is lowest (0.15) at −0.25 eV."]}, "run_times": {"this_property": ["Our DFT code, r²SCAN single point with density of states (15 atoms, 392 k-points, 2,366-point k-mesh for the density of states): 1.7 min on 16 vCPUs (AMD EPYC)."]}}